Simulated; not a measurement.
{"formula": "RbSr2Nb3O10", "space_group": "P4/mmm", "property": "point defect", "of": {"defect": "O vacancy", "site": ["O", "2h", 0.5, 0.5, 0.372]}, "method": {"name": "r²SCAN supercell at one k-point, searched from several starting structures in PBEsol, corrected for its size, and set against HSE06's band edges", "program": "VASP 6.6.1, with our DFT code for the band edges and the permittivity, and pydefect 0.10.1 for the correction", "known_error": "Seven anion vacancies' levels were 0.6 eV from measured ones on average; formation energies were 0.5 eV off for Schottky and Frenkel pairs, nearly all in halides, and a like calculation of neutral oxygen vacancies was 0.8 eV off."}, "notes": ["The remaining notes are on the crystal's structure and ground state.", "The gap in r²SCAN is typically 20 to 30% too narrow, by our tests."], "caution": "Some of these results are doubtful; see the notes after them.", "structure": {"cell": {"a": 3.933, "c": 15.24}, "sites": [["Rb", "1a", 0, 0, 0], ["Sr", "2g", 0, 0, 0.3543], ["Nb", "1d", 0.5, 0.5, 0.5], ["Nb", "2h", 0.5, 0.5, 0.2135], ["O", "2e", 0, 0.5, 0.5], ["O", "2h", 0.5, 0.5, 0.098], ["O", "2h", 0.5, 0.5, 0.372], ["O", "4i", 0, 0.5, 0.2407]], "relaxed_in": "r²SCAN", "starting_structure": "a measured one from the Crystallography Open Database"}, "values": {"stable_charges": null, "transition_levels": null, "formation_energy_with_fermi_level_at_valence_band_top_eV": null, "formation_energy_with_fermi_level_in_mid_gap_eV": null}, "ground_state": {"method": "r²SCAN", "program": "our DFT code", "energy_above_hull_meV_per_atom": 0, "magnetic_order": "none"}, "notes_on_the_results": {"notes": ["By its imaginary polar vibration the perfect crystal would distort at 0 K, and these numbers are for the undistorted form.", "Charges from +2 to 0 were calculated, in a supercell of 128 atoms whose images lie 11.1 Å apart. There, at one mean-value k-point, away from Γ, VASP relaxed eight defect structures with PBEsol, and then, with r²SCAN, the best at each charge that the defect held. A relaxation stops, often at its first step in the second functional, once it is predicted to gain under 4 meV more in the first or 8 meV in the second, and that gain is counted. One that runs out of steps may have up to 50 meV left. The size correction (after Kumagai and Oba) uses a static permittivity taken as 18 to over 200 by axis. In our DFT code's perturbation theory with r²SCAN a polar vibration is imaginary, at 36i cm⁻¹, so the crystal has no static permittivity of its own, and that vibration is taken as real and very soft. Of three sites it is on the one that is lowest at a charge of +2, by 0.49 and 1.43 eV in PBEsol. Its other charges were started only there, and on another site its levels may differ. Of the four sites that O has, only three were calculated.", "The band edges are HSE06's, by our DFT code, 2.9 eV apart. Aligned by the mean electrostatic potential, HSE06's valence-band top lies 0.73 eV below r²SCAN's, and its conduction-band bottom 0.24 eV above r²SCAN's, whose gap is 1.94 eV with the supercell's settings. Unless it is said below, a deep level stays put while those edges move, so its depth changes by that edge's shift.", "The defect's levels aren't settled, since the perfect crystal itself gains by the distortion that the defect sets off.", "What follows is what came out all the same, and none of it is settled. Started from the distortion around one of the defect's states, the perfect supercell falls by 1.96 eV in PBEsol, and each state's energy may hold a gain of that kind. As the Fermi level rises through the gap, the defect's charge goes from +2 to +1, then 0. (+2/+1) is shallow: no deeper state of its electron was found, and a hydrogen-like model with a calculated band mass of 0.43 free-electron masses binds it by under 0.01 eV. (+1/0) is shallow: no deeper state of its electron was found, and a hydrogen-like model with a calculated band mass of 0.43 free-electron masses binds it by under 0.01 eV.", "At a charge of +2, its nearest Nb (at first 1.95 Å away) moves about 0.15 Å outwards.", "Formation energy, not settled: −4.73 eV with the Fermi level in mid-gap (−7.64 eV at the valence-band top and −1.82 eV at the conduction-band bottom), under the conditions of growth that favour the defect most, with a chemical potential, counted from the element at 0 K, of −3.76 eV for O, in equilibrium with solid Sr₂Nb₂O₇ from the Materials Project and solid RbSrNb₂O₆ from our own calculations. Under the conditions that favour it least, it costs 2.66 eV more. Where the energy is below zero, the defect would form until it had moved the Fermi level.", "No run was made at a negative charge, since the search stops where PBEsol shows no level of the defect's own for more electrons, so such a state isn't ruled out."]}, "run_times": {"this_property": ["Our DFT code, r²SCAN single point (16 atoms, 36 k-points): 7 s on 4 vCPUs (Intel Xeon).", "Our DFT code, HSE06 single point with band energies (16 atoms, 36 k-points, bands at 3 k-points): 2.1 min on 16 vCPUs (Intel Xeon).", "Our DFT code, r²SCAN single point with band energies (16 atoms, 98 k-points, bands at 4 k-points): 13 s on 4 vCPUs (Intel Xeon).", "Our DFT code, r²SCAN DFPT Γ-point phonons, permittivity and Born charges with their ground state (16 atoms, 64 k-points, further k-points of its own for the field's response): 49 s on 16 vCPUs (AMD EPYC).", "pydefect, finite-size charge corrections, 9 runs: 3 to 7 s each on 4 vCPUs, summing to 42 s.", "Its runs, timed or not, include those on the perfect crystal, and any on an element, but not those behind its hull of competing phases."]}}